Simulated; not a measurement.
{"formula": "C6H7BrO4", "space_group": "P2_1", "property": "electric field gradients and quadrupole couplings", "method": {"name": "r²SCAN+rVV10", "program": "dft", "known_error": "In our tests on 74 crystals, 83 quadrupole couplings of various elements lay typically 10% from the measured ones, and within 25% four times in five, though small ones can be far off."}, "notes": ["The gradients are for atoms at rest. Vzz is the tensor's principal value of largest size. A coupling is the size of eQVzz/h, for the isotope's tabulated quadrupole moment Q (Stone, IAEA, INDC(NDS)-0833, 2021). A site's number counts its element's sites in the structure's order.", "Our tests had no ²H. Where water or a CH₃, NH₃ or NH₄ group turns, a measured coupling is an average, and can be far smaller.", "The remaining notes are on the crystal's structure and ground state.", "In a crystal of molecules, the gap in r²SCAN+rVV10 was typically 35 to 45% narrower than by G₀W₀ in our tests."], "caution": "Some of these results are doubtful; see the notes after them.", "structure": {"cell": {"a": 8.215, "b": 5.181, "c": 8.764, "beta": 101.58}, "sites": [["C", "2a", 0.0196, 0, 0.3117], ["C", "2a", 0.0293, 0.7758, 0.7272], ["C", "2a", 0.153, 0.2817, 0.0909], ["C", "2a", 0.2099, 0.824, 0.7281], ["C", "2a", 0.2577, 0.0922, 0.2032], ["C", "2a", 0.3812, 0.9436, 0.1332], ["H", "2a", 0.048, 0.3981, 0.3603], ["H", "2a", 0.2296, 0.8035, 0.6095], ["H", "2a", 0.2425, 1.0199, 0.7677], ["H", "2a", 0.2877, 0.6839, 0.8012], ["H", "2a", 0.3126, 0.8051, 0.0507], ["H", "2a", 0.4499, 0.0737, 0.0721], ["H", "2a", 0.4662, 0.8397, 0.2238], ["O", "2a", 0.007, 0.348, 0.1222], ["O", "2a", 0.0522, 0.3542, 0.6188], ["O", "2a", 0.1611, 0.9163, 0.2677], ["O", "2a", 0.1978, 0.3634, 0.9771], ["Br", "2a", 0.3841, 0.3224, 0.3736]], "relaxed_in": "r²SCAN+rVV10", "starting_structure": "a measured one from the Crystallography Open Database"}, "values": {"sites": {"C1": {"Vzz_1e21_V_per_m2": -4.01, "asymmetry": 0.69}, "C2": {"Vzz_1e21_V_per_m2": 5.0, "asymmetry": 0.38}, "C3": {"Vzz_1e21_V_per_m2": 3.14, "asymmetry": 1.0}, "C4": {"Vzz_1e21_V_per_m2": 1.42, "asymmetry": 0.15}, "C5": {"Vzz_1e21_V_per_m2": -4.09, "asymmetry": 0.68}, "C6": {"Vzz_1e21_V_per_m2": 1.66, "asymmetry": 0.01}, "H1": {"Vzz_1e21_V_per_m2": 2.52, "asymmetry": 0.06, "isotope": "2H", "quadrupole_coupling_size_MHz": 0.174, "highest_NQR_line_MHz": 0.133}, "H2": {"Vzz_1e21_V_per_m2": 2.82, "asymmetry": 0.04, "isotope": "2H", "quadrupole_coupling_size_MHz": 0.195, "highest_NQR_line_MHz": 0.148}, "H3": {"Vzz_1e21_V_per_m2": 2.79, "asymmetry": 0.04, "isotope": "2H", "quadrupole_coupling_size_MHz": 0.193, "highest_NQR_line_MHz": 0.147}, "H4": {"Vzz_1e21_V_per_m2": 2.84, "asymmetry": 0.03, "isotope": "2H", "quadrupole_coupling_size_MHz": 0.196, "highest_NQR_line_MHz": 0.149}, "H5": {"Vzz_1e21_V_per_m2": 2.72, "asymmetry": 0.05, "isotope": "2H", "quadrupole_coupling_size_MHz": 0.188, "highest_NQR_line_MHz": 0.143}, "H6": {"Vzz_1e21_V_per_m2": 2.84, "asymmetry": 0.04, "isotope": "2H", "quadrupole_coupling_size_MHz": 0.196, "highest_NQR_line_MHz": 0.149}, "H7": {"Vzz_1e21_V_per_m2": 2.79, "asymmetry": 0.05, "isotope": "2H", "quadrupole_coupling_size_MHz": 0.193, "highest_NQR_line_MHz": 0.147}, "O1": {"Vzz_1e21_V_per_m2": 15.3, "asymmetry": 0.52, "isotope": "17O", "quadrupole_coupling_size_MHz": 9.48, "highest_NQR_line_MHz": 2.71}, "O2": {"Vzz_1e21_V_per_m2": -15.1, "asymmetry": 0.14, "isotope": "17O", "quadrupole_coupling_size_MHz": 9.37, "highest_NQR_line_MHz": 2.8}, "O3": {"Vzz_1e21_V_per_m2": 15.8, "asymmetry": 0.44, "isotope": "17O", "quadrupole_coupling_size_MHz": 9.77, "highest_NQR_line_MHz": 2.83}, "O4": {"Vzz_1e21_V_per_m2": -14.7, "asymmetry": 0.01, "isotope": "17O", "quadrupole_coupling_size_MHz": 9.07, "highest_NQR_line_MHz": 2.72}, "Br": {"Vzz_1e21_V_per_m2": 73.3, "asymmetry": 0.08, "Vzz_axis": "towards a neighbouring C", "isotope": "79Br", "quadrupole_coupling_size_MHz": 547, "highest_NQR_line_MHz": 274}}}, "ground_state": {"method": "r²SCAN+rVV10", "program": "dft", "energy_above_hull_meV_per_atom": 237, "magnetic_order": "none"}, "notes_on_the_results": {"notes": ["Among the atoms of Br, Vzz lies along 2 different directions.", "By Löwdin's projections, Br's p orbital along the axis of Vzz holds 1.23 electrons, and the two across it 1.95 each on average. These counts move charge from anions to cations, so they compare only between sites with like neighbours, and to about 0.03 electron. In our tests such counts followed large changes of a gradient, but not always those of about 10%.", "Where the asymmetry is near 1, Vzz's sign and axis say little.", "The remaining notes are on the crystal's structure and ground state.", "Its volume ends 6% smaller than in the measured structure from which it began. The calculation leaves out thermal and zero-point expansion.", "Another structure of this formula, a measured one (COD 7114917) in space group P-1, made of separate C₆H₇O₄Br molecules whose atoms are bonded differently, lies 7 meV per atom below the crystal."]}, "run_times": {"this_property": ["r²SCAN+rVV10 single point with electric field gradients (36 atoms, 120 k-points): 24 s on 16 vCPUs (Intel Xeon).", "r²SCAN+rVV10 single point (36 atoms, 120 k-points): 56 s on 16 vCPUs (Intel Xeon).", "Together these used 21 vCPU-minutes."]}}